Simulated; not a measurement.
{"formula": "Zr10MnSb5", "space_group": "I422", "property": "orbital make-up of the electronic states", "method": {"name": "r²SCAN, with Löwdin's projections of the states", "program": "our DFT code", "known_error": "In our tests on 61 crystals, our DFT code and VASP agreed within 0.05 eV on a centre and 1 point on a share nine times in ten, but another choice of orbitals often changes a share by 10 to 60% of itself, and typically moves a centre by 0.1 eV, or by 0.3 for an early metal's d and 0.7 for a metal's p."}, "notes": ["Our DFT code projects the states on free atoms' orbitals, made orthogonal by Löwdin's method, and our own script averages over energy, so counts and shares are approximate.", "A shell's centre is the mean energy of the middle 80% of its filled states, over all its element's atoms, and its marks are the means around their 10% and 90% points. Its count includes its share of the bonds, so a formally empty shell has one too.", "Energies are from the Fermi level, and states are counted down to −12 eV, or −17 for Zr 4d, Sb 5s and Sb 5p. A shell may have gaps between its marks, so its centre is a mean and needn't be a level. Weight in a distant band can pull a mark far out, and the centre too.", "Densities of states are of both spins, and are converged to about 5%, except beside narrow peaks and in dips. Those at the Fermi level are averaged over about 0.1 eV, so beside a steep edge they take in its tail.", "The rest of the states lies in shells that aren't named, such as most elements' outer s, or in no orbital, as between the atoms. Most metals' empty p shells aren't projected on, so their neighbours' counts and shares take in part of that weight.", "These states are calculated without spin–orbit coupling, which would split Sb 5p.", "The remaining notes are on the crystal's structure and ground state.", "r²SCAN can give a metal moments that are too large, or that the real one lacks, and can choose the wrong order."], "values": {"filled_shells": {"Zr 4d": {"electrons_per_atom": 3.2, "centre_eV": -1.73, "lower_mark_eV": -5.1, "upper_mark_eV": -0.3}, "Mn 3d": {"electrons_per_atom": 5.5, "centre_eV": -2.84, "lower_mark_eV": -3.9, "upper_mark_eV": -0.9}, "Sb 5s": {"electrons_per_atom": 1.5, "centre_eV": -10.32, "lower_mark_eV": -10.9, "upper_mark_eV": -8.6}, "Sb 5p": {"electrons_per_atom": 3.6, "centre_eV": -3.73, "lower_mark_eV": -5.2, "upper_mark_eV": -2.2}}, "states_at_the_fermi_level_per_eV_per_atom": 0.68, "mean_states_per_eV_per_atom_in_ranges_from_the_fermi_level": {"−1.5 to 0 eV": 0.95, "−0.3 to 0 eV": 0.67, "0 to 0.3 eV": 0.69, "0 to 1.5 eV": 0.69}, "shares_at_the_fermi_level_percent": {"Zr 4d": 78, "Mn 3d": 7, "Sb 5p": 5, "Sb 5s": 1, "the rest": 10}, "states_at_the_fermi_level_per_eV_per_atom_of_its_element": {"Zr 4d": 0.86, "Mn 3d": 0.72, "Sb 5s": 0.013, "Sb 5p": 0.11}}, "structure": {"cell": {"a": 11.192, "c": 5.578}, "sites": [["Zr", "4c", 0, 0.5, 0], ["Zr", "16k", 0.0773, 0.2176, 0.7571], ["Mn", "2a", 0, 0, 0], ["Sb", "2b", 0, 0, 0.5], ["Sb", "8j", 0.3369, 0.8369, 0.25]], "relaxed_in": "r²SCAN", "starting_structure": "a calculated one, made by putting other elements into a structure from the Materials Project or the Crystallography Open Database and relaxing it with the learned potential PET-OMat"}, "ground_state": {"method": "r²SCAN", "program": "our DFT code", "energy_above_hull_meV_per_atom": 0, "magnetic_order": "antiferromagnetic"}, "notes_on_the_results": {"notes": ["Within 1.5 eV of the Fermi level the density of states, per eV and atom and averaged over about 0.1 eV, is highest (1.38) at −0.90 eV. It stays above half of that from −1.23 to −0.23 eV. Within 1.5 eV of the Fermi level it is lowest (0.57) at +0.95 eV."]}, "run_times": {"this_property": ["Our DFT code, r²SCAN single point with density of states (32 atoms, 112 k-points, 432-point k-mesh for the density of states, spin-polarised): 15 min on 16 vCPUs (AMD EPYC)."]}}